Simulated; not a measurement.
{"formula": "Co5Ni", "space_group": "P-62m", "property": "phonon-limited electrical resistivity", "method": {"name": "Harmonic phonons and their coupling to each spin's electrons by linear response in PBEsol, without spin–orbit coupling, and then the Boltzmann equation with the spins held in the ground state's order, whose result our own script scales to the converged plasma energies", "program": "dft", "known_error": "It leaves out magnons and disorder of the spins, and in our tests it gave 0.24 to 0.79 times the measured resistivities of seven magnets that are ordered at 300 K, and Fe's current a polarisation of 21%, against 77% measured in a film (arXiv:2412.20531)."}, "notes": ["Its metals are perfectly ordered here, and a real alloy of them may not be. The resistivity is the ordered model's. Scattering by disorder is left out, and can far outweigh the phonons', so the disordered alloy's may be many times higher.", "The mesh of phonons stands for a supercell 12 Å wide.", "The resistivity that is given without an axis is the inverse of the conductivity's mean over directions, any mean free path is a mean too, and each plasma energy a root mean square.", "The current is shared between the spins by Ziman's formula, as if only phonons scattered, and no collision flipped a spin.", "Magnons and disorder of the spins are left out. They add to the resistivity and mix the two spins' currents, the more so the nearer the ordering temperature is, which isn't calculated here.", "A magnet's phonons are interpolated plainly, with no correction from the mesh for the Fermi surface, which can put λ a fifth or more off.", "These numbers are for spins that are held in order, which can itself make directions differ. If the real crystal orders only below 300 K, or not at all, then at 300 K its current isn't polarised, and any disordered moments may scatter more than the phonons do.", "It's in PBEsol since we don't run r²SCAN's linear response on magnets.", "The remaining notes are on the crystal's structure and ground state.", "r²SCAN puts the magnetic metals Cr, Fe and Co too low in energy beside many of their compounds, so one that has been made can seem unstable, most of all where that element is among its competing phases.", "r²SCAN can give a metal moments that are too large, or that the real one lacks, and can choose the wrong order."], "caution": "Some of these results are doubtful; see the notes after them.", "values": {"resistivity_300K_microohm_cm": 2.6, "resistivity_by_axis_300K_microohm_cm": {"a": 2.2, "c": 3.7}, "current_weighted_mean_free_path_300K_nm": 63, "currents_spin_polarisation_towards_the_majority_percent": 92, "largest_size_of_that_polarisation_along_any_direction_percent": 93, "carriers_by_spin": {"majority": {"plasma_energy_eV": 4.7, "states_at_fermi_level_per_eV_per_atom": 0.15, "electron_phonon_coupling_lambda": 0.061, "transport_electron_phonon_coupling": 0.058}, "minority": {"plasma_energy_eV": 3.0, "states_at_fermi_level_per_eV_per_atom": 0.78, "electron_phonon_coupling_lambda": 0.53, "transport_electron_phonon_coupling": 0.55}}}, "structure": {"cell": {"a": 4.286, "c": 3.997}, "sites": [["Co", "2c", "1/3", "2/3", 0], ["Co", "3g", 0.3331, 0, 0.5], ["Ni", "1a", 0, 0, 0]], "relaxed_in": "r²SCAN", "starting_structure": "a calculated one from the Alexandria database"}, "ground_state": {"method": "r²SCAN", "program": "dft", "energy_above_hull_meV_per_atom": 23, "magnetic_order": "ferromagnetic"}, "notes_on_the_results": {"notes": ["The values aren't for the structure given, but for the one to which it relaxes again in PBEsol, where its volume is 2.2% smaller. The moments within its atoms' spheres are 13% below the ground state's, and its net moment is 8.59 μB per formula unit, against the ground state's 9.50.", "Any mean free path isn't scaled to the converged plasma energies, and its convergence wasn't checked. With an eighth of the points on the mesh for the Fermi surface, the resistivity differs by up to 4%. For any spin that carries much of the current, the full mesh's density of states is within 3% of the converged one. The phonons' own mesh wasn't refined. The phonons were calculated directly at none of the wavevectors that would double the primitive cell, so an instability there could be missed."]}, "run_times": {"this_property": ["PBEsol single point, 2 runs (6 atoms, spin-polarised): 6 s (162 k-points) and 19 s (1,872 k-points) on 4 vCPUs (Intel Xeon).", "PBEsol relaxation (6 atoms, 810 k-points, spin-polarised, 6 steps): 20 s on 4 vCPUs (Intel Xeon).", "PBEsol DFPT electron–phonon coupling with its ground state and Boltzmann resistivity (6 atoms, 9×9×9 k-mesh, 3×3×3 q-mesh, 22×22×22 fine k- and q-mesh, spin-polarised): 34 min on 60 vCPUs (Intel Xeon).", "Together these used 34 vCPU-hours."]}}